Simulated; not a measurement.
{"formula": "NdPdBi", "space_group": "F-43m", "property": "Raman spectrum", "method": {"name": "harmonic modes at Γ, from force constants by displacements in r²SCAN+rVV10, and Born charges and Raman tensors by perturbation theory in r²SCAN, with Placzek's formula for a powder's areas at 532 nm and 300 K, off resonance", "program": "Our DFT code, with our own scripts for the modes, their symmetries and their areas", "known_error": "In our tests on 40 insulators, half of 110 measured Raman lines were met within 1.4%, and nine in ten within 7%."}, "notes": ["Strongest means of largest area. Widths aren't calculated, and a narrow line may stand taller.", "Only a few kinds of bond are examined in naming a mode's motion, so it may also stretch others.", "The vibrations are calculated without spin–orbit coupling, which can shift them with such heavy atoms.", "Our tests of these vibrations against measurement had no crystal with a partly filled 4f shell in the core.", "Stability away from Γ wasn't calculated.", "The remaining notes are on the crystal's structure and ground state.", "Nd is calculated as trivalent, with its 4f electrons held in the core, so their moment and levels are left out. Its PAW file is pslibrary's, regenerated with an added f projector that was set by agreement with VASP.", "The ground state leaves out spin–orbit coupling, which may narrow or close its gap.", "Without spin–orbit coupling, the gap in r²SCAN+rVV10 of a compound of Pb, Bi or Po can be far wider than the real one, as it is in PbTe and Bi₂Te₃."], "caution": "Some of these results are doubtful; see the notes after them.", "values": {"lines_allowed_by_symmetry": 2, "strongest_line_cm-1": null, "strongest_line_percent_of_area": null, "strongest_line_efficiency_1e-9_per_cm_per_sr": null, "total_efficiency_1e-9_per_cm_per_sr": null, "lines": [{"frequency_cm-1": 118, "symmetry": "T2", "area_percent_of_strongest": null, "kinetic_energy_and_motion": "Bi 52%, Pd 36%; stretches Pd–Bi"}, {"frequency_cm-1": 141, "symmetry": "T2", "area_percent_of_strongest": null, "kinetic_energy_and_motion": "Nd 56%, Pd 41%"}], "optical_modes_by_where_symmetry_allows_them": {"Raman and infrared": "2T2"}, "mean_electronic_permittivity": 19.95}, "structure": {"cell": {"a": 6.785}, "sites": [["Nd", "4a", 0, 0, 0], ["Pd", "4c", 0.25, 0.25, 0.25], ["Bi", "4b", 0.5, 0.5, 0.5]], "relaxed_in": "r²SCAN+rVV10", "starting_structure": "a calculated one from the Materials Project"}, "ground_state": {"method": "r²SCAN+rVV10", "program": "our DFT code", "energy_above_hull_meV_per_atom": 0, "magnetic_order_without_4f_moments": "none"}, "notes_on_the_results": {"notes": ["In r²SCAN+rVV10 the crystal has almost no gap, so any laser would be in resonance.", "In r²SCAN+rVV10 the least direct gap is only 0.58 eV, under our limit of 0.7 eV, below which a response of third order depends strongly on the gap, and may not be converged. So the lines' areas are unsettled, and nothing that rests on them counts as a value.", "By the unsettled areas, the line of largest area, at 118 cm⁻¹ and of symmetry T2, has an efficiency of 100333 × 10⁻⁹ per cm and steradian, and 98% of the area of all the transverse lines. Together, they have 102354 × 10⁻⁹ per cm and steradian.", "With a least direct gap of only 0.58 eV in r²SCAN+rVV10, the Raman strengths are rough, and in our test a gap of 1.2 eV gave ZnO the wrong strongest line. They grow fast as a gap narrows, so any error in the gap shows in them, and a laser of 2.33 eV that is near the real gap, or above it, gives other strengths, by resonance.", "Polar modes are given at their transverse frequencies, with only the Raman area that is scattered within about 15 cm⁻¹ of those. Their longitudinal and oblique waves scatter at other frequencies, up to 147 cm⁻¹, and are left out of the lines, the total and the shares.", "The remaining notes are on the crystal's structure and ground state.", "Learned potentials relaxed some other structures of this formula and put them higher, and DFT didn't calculate them, so one may still be lower.", "A further run in VASP shows that spin–orbit coupling may open, close or invert a gap in the ground state."]}, "run_times": {"this_property": ["Our DFT code, r²SCAN+rVV10 finite-difference Γ-point phonons with their ground state (3 atoms, 8×8×8 k-mesh): 58 s on 4 vCPUs (AMD EPYC).", "Our DFT code, r²SCAN DFPT permittivity and Born charges with their ground state (3 atoms, 8×8×8 k-mesh, 10×10×10 non-uniform k-mesh for the field's response in a reduced basis): 85 s on 4 vCPUs (AMD EPYC).", "Our DFT code, r²SCAN DFPT Raman tensors and χ⁽²⁾ with their ground state (3 atoms, 5×5×5 k-mesh, 8×8×8 non-uniform k-mesh for the field's response in a reduced basis): 2.7 min on 16 vCPUs (AMD EPYC).", "Together these used 53 vCPU-minutes."]}}